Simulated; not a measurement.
{"formula": "FeNi", "space_group": "Pnma", "property": "electric field gradients and quadrupole couplings", "method": {"name": "r²SCAN", "program": "our DFT code", "known_error": "In our tests on 74 crystals, none a known magnet or with a U, 83 quadrupole couplings lay typically 10% from the measured ones, but small ones can be far off, and in four salts with nearly degenerate d orbitals Fe's Mössbauer splittings were mostly 1.6 to 3 times too large."}, "notes": ["The gradients are for atoms at rest. Vzz is the tensor's principal value of largest size. A coupling is the size of eQVzz/h, for the isotope's tabulated quadrupole moment Q (Stone, IAEA, INDC(NDS)-0833, 2021). A site's number counts its element's sites in the structure's order.", "The gradients are those of the magnetic state, whose order, uneven filling of the orbitals or slight distortion can give a site a gradient or an asymmetry that the structure's symmetry forbids. Where it makes a site's atoms differ, the largest is given. An NQR line leaves out the hyperfine field of that order, which would split it.", "The remaining notes are on the crystal's structure and ground state.", "r²SCAN puts the magnetic metals Cr, Fe and Co too low in energy beside many of their compounds, so one that has been made can seem unstable, most of all where that element is among its competing phases.", "r²SCAN can give a metal moments that are too large, or that the real one lacks, and can choose the wrong order."], "caution": "Some of these results are doubtful; see the notes after them.", "structure": {"cell": {"a": 8.862, "b": 4.135, "c": 4.918}, "sites": [["Fe", "4c", 0.0677, 0.25, 0.2421], ["Fe", "4c", 0.3161, 0.25, 0.4892], ["Ni", "4c", 0.0807, 0.25, 0.7498], ["Ni", "4c", 0.3321, 0.25, 0.9874]], "relaxed_in": "r²SCAN", "starting_structure": "a calculated one from the Alexandria database"}, "values": {"sites": {"Fe1": {"Vzz_1e21_V_per_m2": -4.45, "asymmetry": 0.42}, "Fe2": {"Vzz_1e21_V_per_m2": -2.26, "asymmetry": 0.12}, "Ni1": {"Vzz_1e21_V_per_m2": 1.44, "asymmetry": 0.02, "Vzz_axis": "at 34° to its shortest bond (to Fe)", "isotope": "61Ni", "quadrupole_coupling_size_MHz": 5.62, "highest_NQR_line_MHz": 2.81}, "Ni2": {"Vzz_1e21_V_per_m2": -0.75, "asymmetry": 0.58, "Vzz_axis": "along its bonds to Fe and Ni", "isotope": "61Ni", "quadrupole_coupling_size_MHz": 2.95, "highest_NQR_line_MHz": 1.55}}}, "ground_state": {"method": "r²SCAN", "program": "our DFT code", "energy_above_hull_meV_per_atom": 52, "magnetic_order": "ferromagnetic"}, "notes_on_the_results": {"notes": ["At Ni1, a coarser mesh of k-points changes the gradient by 7%.", "At Ni2, a coarser mesh of k-points changes the gradient by 13%.", "By Löwdin's projections, Ni1's d orbitals hold 8.81 electrons, and dxy + dx²−y² − (dxz + dyz)/2 − dz² is +0.03, with z along the axis of Vzz; Ni2's d orbitals hold 8.82 electrons, and dxy + dx²−y² − (dxz + dyz)/2 − dz² is −0.02, with z along the axis of Vzz. These counts move charge from anions to cations, so they compare only between sites with like neighbours, and to about 0.03 electron. A positive imbalance makes Vzz more positive, but uneven p orbitals, which aren't counted, often outweigh it.", "The gradient at Ni1 and Ni2 is less sure than the known error says. In our repeats of gradients over 0.3 × 10²¹ V/m² that passed our other checks, our DFT code's and VASP's sizes differed by over a quarter at 17 of 48 sites of Ni and 12 of 44 of Ir, against 4% of all others.", "At Fe1 and Fe2, a coarser mesh of k-points may change the gradient by up to a quarter, or by 0.04 × 10²¹ V/m² where it is small.", "The remaining notes are on the crystal's structure and ground state.", "The crystal lies 52 meV per atom above another structure of this formula, a measured one (COD 9010017) in space group P4/mmm."]}, "run_times": {"this_property": ["Our DFT code, r²SCAN single point with electric field gradients, 2 runs (16 atoms, spin-polarised): 2.1 min (500 k-points) and 3.7 min (990 k-points) on 16 vCPUs (Intel Xeon).", "Our DFT code, r²SCAN single point (16 atoms, 500 k-points, spin-polarised): 3.0 min on 16 vCPUs (Intel Xeon).", "Together these used 2.4 vCPU-hours."]}}